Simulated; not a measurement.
{"formula": "Li2Pb3NpSe6", "space_group": "C2/m", "property": "refractive index and optical absorption", "method": {"name": "r²SCAN+rVV10 by independent particles, moved to HSE06's gap, without excitons, local fields, phonons or spin–orbit coupling", "program": "dft", "known_error": "We have no test on magnets, and in our tests on 54 other crystals with direct gaps over 1.2 eV, it missed the refractive index measured below the gap by 3% on average."}, "notes": ["In a magnet one shift for all transitions is crude, and those within an ion's own shell, which colour many such crystals, are missing. With Pb and Np, spin–orbit coupling could lower the edge by anything from almost nothing to about 1.2 eV, and no value from this spectrum is corrected for that. If p, d or f levels of Pb and Np form a band edge, spin–orbit coupling mixes them, which can brighten a weak or forbidden transition, though not one that parity forbids, and can shrink the spread between polarisations. r²SCAN+rVV10 misplaces the f levels of Np, so the transitions from or to them are unreliable.", "Spin–orbit coupling, which is left out, splits a partly filled f shell, and may change the gap and this spectrum markedly.", "The onsets share the error of HSE06's gap. We have no test on such magnets, and in our tests on four magnetic dioxides of actinides HSE06 missed the measured gap by 0.3 eV on average.", "The remaining notes are on the crystal's structure and ground state.", "A partly filled 5f shell has several states in r²SCAN, and a calculation can end in one that is up to 0.1 eV per atom above the lowest, with another gap and another ranking of the magnetic orders.", "The ground state's moments on neptunium are the spins alone, without the orbital moments that spin–orbit coupling brings. The real moments on neptunium, and their order, may be quite different, or they may vanish.", "r²SCAN puts the filled 5f levels of neptunium too high and the empty ones too low, so the real gap may be much wider than r²SCAN's.", "With spin–orbit coupling a gap in r²SCAN+rVV10 is usually too narrow, so it needn't be nearer the real one than the gap without.", "r²SCAN+rVV10 can choose the wrong magnetic order, or give one to a crystal that really has none."], "caution": "The crystal's structure or ground state is in some doubt; see the notes after the results.", "values": {"refractive_index_at_long_wavelengths": 3.01, "electronic_permittivity": 9.08, "refractive_index_at_589_nm": 3.41, "refractive_index_at_589_nm_by_polarisation": {"at 9° from a": 3.28, "at 21° from b": 3.41, "at 29° from c": 3.53}, "birefringence_at_long_wavelengths": 0.173, "birefringence_at_589_nm": 0.248, "abbe_number": null, "onset_of_direct_absorption_at_1_per_μm_eV": 1.73, "onset_above_band_gap_eV": 0.26, "onset_of_direct_absorption_at_10_per_μm_eV": 2.72, "direct_absorption_at_589_nm_per_μm": 7.6, "efficiency_of_an_ideal_solar_cell_0.5_μm_thick_by_direct_absorption_percent": 23.6}, "structure": {"cell": {"a": 7.171, "b": 12.419, "c": 7.353, "beta": 108.43}, "sites": [["Li", "4g", 0, 0.173, 0], ["Pb", "2c", 0, 0, 0.5], ["Pb", "4h", 0, 0.3339, 0.5], ["Np", "2b", 0, 0.5, 0], ["Se", "4i", 0.253, 0, 0.236], ["Se", "8j", 0.2398, 0.3373, 0.2218]], "relaxed_in": "r²SCAN+rVV10", "starting_structure": "a calculated one from the Alexandria database"}, "ground_state": {"method": "r²SCAN+rVV10", "program": "dft", "energy_above_hull_meV_per_atom": 17, "magnetic_order": "antiferromagnetic"}, "notes_on_the_results": {"notes": ["Every transition is moved up by 0.59 eV, which makes the least direct gap 1.61 eV, as in HSE06. The band gap in HSE06 is 1.48 eV, and without phonons nothing is absorbed between the two.", "The transition across r²SCAN+rVV10's least direct gap is forbidden or nearly so: its Kane energy 2|p|²/m is under 0.01 eV. The first transition at that point whose mean Kane energy is 1 eV or more lies 1.76 eV higher.", "Some polarisation reaches 1 per μm at 1.69 eV, and at 1.80 eV all of them do, a spread of 0.11 eV. The first polarisation lies at 15° from c and the last at 26° from b, 78° apart.", "Up to 9 eV, the mean ε₂, smoothed by 0.1 eV, has a peak of 20 at 4.8 eV.", "Light of 589 nm lies above the direct gap, so the index there is the real part of a complex one, which we haven't tested and which can change fast with the wavelength. The mean index doesn't rise from 656 nm to 486, where it is 3.49 and 3.43, so it has no Abbe number.", "Sunlight (AM1.5G) offers 29.8 mA/cm² above the band gap of 1.48 eV, of which a film 500 nm thick on a mirror, with no reflection at its front, absorbs 21.9 by direct transitions. With only the radiative loss of a perfect absorber with that gap, a film's efficiency would be 23.6%.", "The remaining notes are on the crystal's structure and ground state.", "The ground state's band edges weren't searched for again with spin–orbit coupling, so its gap with that may be too wide."]}, "run_times": {"this_property": ["HSE06 single point with band energies (24 atoms, 12 k-points, bands at 8 k-points, spin-polarised): 49 min on 32 vCPUs (Intel Xeon).", "PBEsol+U single point, 2 runs (24 atoms, 4 k-points, spin-polarised): 37 s to 15 min each on 4 vCPUs (Intel Xeon).", "PBEsol+U search for the lowest filling of the orbitals (24 atoms, 4 k-points, spin-polarised, light settings): 13 min on 4 vCPUs (Intel Xeon).", "HSE06 single point with band energies, with its SCF unconverged, 2 runs (24 atoms, 12 k-points, bands at 8 k-points, spin-polarised): 6.9 to 11 min each on 32 vCPUs (Intel Xeon).", "r²SCAN+rVV10 single point with independent-particle optics, 2 runs (24 atoms, 72 k-points, spin-polarised): 15 min (1 k-point for the optics, 60 empty bands) and 36 min (136 empty bands, k·p interpolation between the k-points) on 32 vCPUs (Intel Xeon).", "Together these used 65 vCPU-hours."]}}